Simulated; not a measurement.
{"formula": "NbPd2Pt", "space_group": "Pmmn", "property": "relaxed structure and formation energy", "method": {"name": "r²SCAN", "program": "dft", "known_error": "On alloys and other crystals with few anions or none in our tests, it missed measured formation enthalpies by 0.05 eV per atom and volumes by 1.5% on average. Its competing phases and elements may have used one too. Put on one zero, their energies agreed within 0.13 meV per atom in nine of ten, but about one magnetic run in fifty ended in another state."}, "notes": ["A learned potential took the relaxation's first steps, and DFT finished it. No distortion of lower symmetry was looked for, except any that an order of spins or orbitals brings, so the crystal may be unstable against one.", "The values with spin–orbit coupling rest on a further run, with no atom moved. All the others leave it out.", "The hull is built from a list of measured and predicted phases of these elements, in the same method. Most of those were relaxed by a learned potential and then loosely by DFT, which in a few left the potential's cell as it was.", "In our tests the cohesive energies of 22 transition metals missed by 0.4 eV per atom on average, and a compound carries its elements' errors in proportion.", "The states at the Fermi level are averaged over about 0.1 eV.", "The formation energy is relative to bcc Nb, fcc Pd (ferromagnetic in r²SCAN, unlike the real metal; the moments lower that metal by about 10 meV per Pd atom) and fcc Pt.", "Our list of phases has no other structure of this formula, so none was compared."], "values": {"formation_energy_eV_per_atom": -0.556, "energy_above_hull_meV_per_atom": 6, "cohesive_energy_eV_per_atom": 5.63, "band_gap_eV": 0.0, "states_at_fermi_level_per_eV_per_atom": 0.54, "unenhanced_sommerfeld_coefficient_mJ_per_K2_per_mol_of_atoms": 1.28, "density_g_per_cm3": 13.47, "volume_Å3_per_atom": 15.44, "magnetic_order": "none", "formation_energy_with_spin_orbit_eV_per_atom": -0.548, "band_gap_with_spin_orbit_eV": 0.0, "states_at_fermi_level_with_spin_orbit_per_eV_per_atom": 0.55, "dimensions_of_bonding": 3, "is_polar": false, "nearest_neighbours_Å": {"Nb–Pt": 2.72, "Pd–Pd": 2.75}, "neighbours": {"Nb": "4 Pt (2 at 2.72 and 2 at 2.75 Å) and 8 Pd (2 at 2.78, 4 at 2.84 and 2 at 2.85 Å) [anticuboctahedron]", "Pd": "4 Pd at 2.75 Å, 4 Nb (1 at 2.78, 2 at 2.84 and 1 at 2.85 Å) and 4 Pt (1 at 2.80 and 3 at 2.83 Å) [anticuboctahedron]", "Pt": "4 Nb (2 at 2.72 and 2 at 2.75 Å) and 8 Pd (2 at 2.80 and 6 at 2.83 Å) [anticuboctahedron]"}, "shortest_distances_of_other_pairs_Å": {"Nb–Nb": 3.86, "Pt–Pt": 3.88}, "lowest_mixture_of_other_formulas": [{"formula": "NbPdPt2", "space_group": "Pmmn", "share_of_atoms": 0.5, "formation_energy_eV_per_atom": -0.683, "structure_is_by_analogy": true}, {"formula": "NbPd3", "space_group": "Pmmn", "share_of_atoms": 0.5, "formation_energy_eV_per_atom": -0.442, "structure_is_from": "the Materials Project"}], "energy_above_that_mixture_meV_per_atom": 6}, "structure": {"origin_choice": 2, "cell": {"a": 4.578, "b": 5.494, "c": 4.91}, "sites": [["Nb", "2a", 0.25, 0.25, 0.1483], ["Pd", "4e", 0.25, 0.5001, 0.6558], ["Pt", "2b", 0.25, 0.75, 0.1523]], "relaxed_in": "r²SCAN", "before_relaxation": {"source": "a calculated one from the Open Quantum Materials Database", "space_group": "Pmmn", "origin_choice": 2, "cell": {"a": 4.599, "b": 5.536, "c": 4.947}, "sites": [["Nb", "2a", 0.25, 0.25, 0.1491], ["Pd", "4e", 0.25, 0.5004, 0.657], ["Pt", "2b", 0.25, 0.75, 0.1532]]}}, "notes_on_the_results": {"notes": ["The relaxed crystal is itself among the listed phases, one from OQMD.", "No lower state came from starting with parallel or opposed spins."]}, "run_times": {"relaxation_and_ground_state": ["The learned potential PET-MAD, first guess at the structure, which DFT may not use (8 atoms): 10 s on 4 vCPUs (AMD EPYC).", "r²SCAN single point, 11 runs: from 7 s (8 atoms, 72 k-points, spin-polarised) to 46 s (16 atoms, 128 k-points, spin-polarised, light settings) on 4 vCPUs, summing to 4.6 min.", "r²SCAN relaxation (8 atoms, 300 k-points, 5 steps): 14 s on 4 vCPUs (Intel Xeon).", "r²SCAN single point with band energies (8 atoms, 360 k-points, bands at 305 k-points): 20 s on 4 vCPUs (Intel Xeon).", "r²SCAN single point with density of states (8 atoms, 192 k-points, 1,536-point k-mesh for the density of states): 23 s on 4 vCPUs (Intel Xeon 6975P-C).", "r²SCAN+SOC single point with density of states (8 atoms, 192 k-points, 1,536-point k-mesh for the density of states): 35 s on 16 vCPUs (AMD EPYC).", "Together these used 32 vCPU-minutes."]}}